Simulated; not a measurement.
{"series": "added Br, on bare Rh(100)", "what_changes": "the coverage", "about": "These values are gathered from the members' own records, and the series may have further members that aren't given here. A pair of members is compared in the methods that have both. The methods disagree on it if two put it in opposite orders, each by more than any stated margin, and it's otherwise too close to tell if one is within that margin. Signs are counted likewise. A percentage is null where the mean size is within the margin. Agreement between methods doesn't show that they're right.", "quantities": [{"quantity": "the mean energy of 1/2 Br₂(g) → Br(surface), in eV", "methods_and_checks": ["r²SCAN+rVV10, on the lowest structures that a search on learned potentials and DFT's relaxations found. A mean or a change counts from the starting surface. RPBE and rev-vdW-DF2 are single points on the r²SCAN+rVV10 structures and lattice, and of those only rev-vdW-DF2 has dispersion. The cell keeps the untreated lattice, so a modified layer can be strained. Energies have no zero-point, thermal or spin–orbit terms, and none is a barrier. Against measurements, r²SCAN+rVV10 overbound atoms on metals by a mean 12% of their bonds (28% for halogens), where RPBE erred by 5%, and its shifts of levels were off by 38%. Both missed our marks."], "members": [{"member": "0.9 per nm², or 1/16 for each (1×1) cell of the unreconstructed face", "note": "The added atoms lie on the surface, and break none of its back bonds. Its own record lists a doubt.", "r²SCAN+rVV10": -2.81, "RPBE": -1.87, "rev-vdW-DF2": -2.46}, {"member": "3.5 per nm², or 1/4 for each (1×1) cell of the unreconstructed face", "note": "The added atoms lie on the surface, and break none of its back bonds. Its own record lists a doubt.", "r²SCAN+rVV10": -2.77, "RPBE": -1.82, "rev-vdW-DF2": -2.42}, {"member": "7.0 per nm², or 1/2 for each (1×1) cell of the unreconstructed face", "note": "The added atoms lie on the surface, and break none of its back bonds. Its own record lists a doubt.", "r²SCAN+rVV10": -2.41, "RPBE": -1.45, "rev-vdW-DF2": -2.08}, {"member": "10.5 per nm², or 3/4 for each (1×1) cell of the unreconstructed face", "note": "Back bonds broken in the cell: 8. Added atoms that lie beneath a neighbour: 1. Atoms other than H, N, O, S and halogens that lie over 1.2 Å from the starting places that they best match: 1 Rh (up to 4.3 Å; 1 lifted by over 1.5 Å, and at most 3.9). Its own record lists a doubt.", "r²SCAN+rVV10": -1.81, "RPBE": -1.02, "rev-vdW-DF2": -1.55}, {"member": "13.9 per nm², or 1 for each (1×1) cell of the unreconstructed face", "note": "Back bonds broken in the cell: 32. Added atoms that lie beneath a neighbour: 4. Atoms other than H, N, O, S and halogens that lie over 1.2 Å from the starting places that they best match: 4 Rh (up to 5.9 Å; 4 lifted by over 1.5 Å, and at most 4.2). Its own record lists a doubt.", "r²SCAN+rVV10": -1.5, "RPBE": -0.83, "rev-vdW-DF2": -1.24}], "agreement": {"margin": 0.03, "all methods": {"on_each_member's_sign": {"agree": 5, "disagree": 0}, "on_each_pair's_order": {"agree": 10, "disagree": 0}}, "RPBE against r²SCAN+rVV10": {"on_each_member's_sign": {"agree": 5, "disagree": 0}, "on_each_pair's_order": {"agree": 10, "disagree": 0}, "mean_difference": 0.862, "mean_absolute_difference_as_percent_of_the_mean_size": 38.1, "mean_absolute_difference_in_changes_between_members_as_percent_of_their_mean_size": 20.7}, "rev-vdW-DF2 against r²SCAN+rVV10": {"on_each_member's_sign": {"agree": 5, "disagree": 0}, "on_each_pair's_order": {"agree": 10, "disagree": 0}, "mean_difference": 0.31, "mean_absolute_difference_as_percent_of_the_mean_size": 13.7, "mean_absolute_difference_in_changes_between_members_as_percent_of_their_mean_size": 7.5}}}, {"quantity": "the change of the work function, in eV", "methods_and_checks": [{"for": ["0.9 per nm², or 1/16 for each (1×1) cell of the unreconstructed face", "3.5 per nm², or 1/4 for each (1×1) cell of the unreconstructed face", "7.0 per nm², or 1/2 for each (1×1) cell of the unreconstructed face"], "about": "r²SCAN+rVV10, on the lowest structures that a search on learned potentials and DFT's relaxations found. A mean or a change counts from the starting surface. RPBE and rev-vdW-DF2 are single points on the r²SCAN+rVV10 structures and lattice, and of those only rev-vdW-DF2 has dispersion. The cell keeps the untreated lattice, so a modified layer can be strained. Energies have no zero-point, thermal or spin–orbit terms, and none is a barrier. Against measurements, r²SCAN+rVV10 overbound atoms on metals by a mean 12% of their bonds (28% for halogens), where RPBE erred by 5%, and its shifts of levels were off by 38%. Both missed our marks."}, {"for": ["10.5 per nm², or 3/4 for each (1×1) cell of the unreconstructed face", "13.9 per nm², or 1 for each (1×1) cell of the unreconstructed face"], "about": "r²SCAN+rVV10, on the lowest structures that a search on learned potentials and DFT's relaxations found. A mean or a change counts from the starting surface. RPBE and rev-vdW-DF2 are single points on the r²SCAN+rVV10 structures and lattice, and of those only rev-vdW-DF2 has dispersion. The cell keeps the untreated lattice, so a modified layer can be strained. Energies have no zero-point, thermal or spin–orbit terms, and none is a barrier. Against measurements, r²SCAN+rVV10 overbound atoms on metals by a mean 12% of their bonds (28% for halogens), where RPBE erred by 5%, and its shifts of levels were off by 38%. Both missed our marks. A rebuilt layer's shift of levels depends on the structure that its search ended in, which all the methods share. In 76 such layers a second search moved it by a mean 22% (0.24 eV) in r²SCAN+rVV10, and by up to 2 eV, with a change of sign. It moved 78 plain overlayers' shifts by a mean 4%, and seven of those by 0.05 to 0.5 eV."}], "members": [{"member": "0.9 per nm², or 1/16 for each (1×1) cell of the unreconstructed face", "note": "Its own record lists a doubt.", "r²SCAN+rVV10": -0.13, "RPBE": -0.13, "rev-vdW-DF2": -0.16}, {"member": "3.5 per nm², or 1/4 for each (1×1) cell of the unreconstructed face", "note": "Its own record lists a doubt.", "r²SCAN+rVV10": -0.52, "RPBE": -0.51, "rev-vdW-DF2": -0.62}, {"member": "7.0 per nm², or 1/2 for each (1×1) cell of the unreconstructed face", "note": "Its own record lists a doubt.", "r²SCAN+rVV10": -0.76, "RPBE": -0.74, "rev-vdW-DF2": -0.88}, {"member": "10.5 per nm², or 3/4 for each (1×1) cell of the unreconstructed face", "note": "Its own record lists a doubt.", "r²SCAN+rVV10": 1.11, "RPBE": 1.04, "rev-vdW-DF2": 0.84}, {"member": "13.9 per nm², or 1 for each (1×1) cell of the unreconstructed face", "note": "Its own record lists a doubt.", "r²SCAN+rVV10": 0.32, "RPBE": 0.39, "rev-vdW-DF2": 0.26}], "agreement": {"margin": 0.03, "all methods": {"on_each_member's_sign": {"agree": 5, "disagree": 0}, "on_each_pair's_order": {"agree": 10, "disagree": 0}}, "RPBE against r²SCAN+rVV10": {"on_each_member's_sign": {"agree": 5, "disagree": 0}, "on_each_pair's_order": {"agree": 10, "disagree": 0}, "mean_difference": 0.006, "mean_absolute_difference_as_percent_of_the_mean_size": 6.0, "mean_absolute_difference_in_changes_between_members_as_percent_of_their_mean_size": 6.6}, "rev-vdW-DF2 against r²SCAN+rVV10": {"on_each_member's_sign": {"agree": 5, "disagree": 0}, "on_each_pair's_order": {"agree": 10, "disagree": 0}, "mean_difference": -0.116, "mean_absolute_difference_as_percent_of_the_mean_size": 20.4, "mean_absolute_difference_in_changes_between_members_as_percent_of_their_mean_size": 11.8}}}, {"quantity": "the energy to take off Rh(g), in eV", "methods_and_checks": ["r²SCAN+rVV10. Each value is one local removal from the lowest structure that a search found, with ligands from within 5 Å. What stays behind was only relaxed, so a value is an upper bound, and can jump by several eV between members with the atom that was within reach and how well its hole heals. All the methods share those structures, so their agreement doesn't make such a jump a trend in etching. None has been checked against a measurement. RPBE and rev-vdW-DF2 are single points on the r²SCAN+rVV10 structures and lattice, and of those only rev-vdW-DF2 has dispersion. The cell keeps the untreated lattice, so a modified layer can be strained. Energies have no zero-point, thermal or spin–orbit terms, and none is a barrier."], "members": [{"member": "0.9 per nm², or 1/16 for each (1×1) cell of the unreconstructed face", "note": "Bonds cut: 8 Rh–Rh and 1 Rh–Br. Its own record lists a doubt.", "r²SCAN+rVV10": 6.38, "RPBE": 5.35, "rev-vdW-DF2": 6.68}, {"member": "3.5 per nm², or 1/4 for each (1×1) cell of the unreconstructed face", "note": "Bonds cut: 8 Rh–Rh and 1 Rh–Br. Its own record lists a doubt.", "r²SCAN+rVV10": 6.3, "RPBE": 5.25, "rev-vdW-DF2": 6.6}, {"member": "7.0 per nm², or 1/2 for each (1×1) cell of the unreconstructed face", "note": "Bonds cut: 8 Rh–Rh and 2 Rh–Br. Its own record lists a doubt.", "r²SCAN+rVV10": 5.84, "RPBE": 4.79, "rev-vdW-DF2": 6.13}, {"member": "13.9 per nm², or 1 for each (1×1) cell of the unreconstructed face", "note": "Bonds cut: 5 Rh–Br. Its own record lists a doubt.", "r²SCAN+rVV10": 6.09, "RPBE": 5.34, "rev-vdW-DF2": 5.88}], "agreement": {"margin": 0.03, "all methods": {"on_each_member's_sign": {"agree": 4, "disagree": 0}, "on_each_pair's_order": {"agree": 3, "disagree": 2, "too_close_to_tell": 1}}, "RPBE against r²SCAN+rVV10": {"on_each_member's_sign": {"agree": 4, "disagree": 0}, "on_each_pair's_order": {"agree": 4, "disagree": 1, "too_close_to_tell": 1}, "mean_difference": -0.97, "mean_absolute_difference_as_percent_of_the_mean_size": 15.8, "mean_absolute_difference_in_changes_between_members_as_percent_of_their_mean_size": 50.3}, "rev-vdW-DF2 against r²SCAN+rVV10": {"on_each_member's_sign": {"agree": 4, "disagree": 0}, "on_each_pair's_order": {"agree": 5, "disagree": 1}, "mean_difference": 0.17, "mean_absolute_difference_as_percent_of_the_mean_size": 4.5, "mean_absolute_difference_in_changes_between_members_as_percent_of_their_mean_size": 84.2}}}, {"quantity": "the energy to take off RhBr₃(g), in eV"}]}